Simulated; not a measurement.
{"formula": "C7H5CaNO5", "space_group": "P2_1/c", "property": "effective masses", "method": {"name": "r²SCAN+rVV10 without spin–orbit coupling or phonons, as the bare bands' conductivity masses, averaged over each edge's carriers at 300 K", "program": "The DFT code and BoltzTraP2 26.3.1"}, "notes": ["The layers lie in the bc plane.", "A carrier's mass is the harmonic mean over directions.", "The distance to the next band is the least at one k-point, among the states within 0.1 eV of the edge.", "A density-of-states mass gives the effective density of states at 300 K, and can lie under the conductivity mass where a band isn't parabolic.", "Coordinates of k are in the reciprocal axes of the conventional cell.", "The remaining notes are on the crystal's structure and ground state.", "The gap in r²SCAN+rVV10 is typically 20 to 30% too narrow, by our tests."], "caution": "Some of these results are doubtful; see the notes after them.", "values": {"electron_mass_mₑ": 12, "electron_masses_by_direction_mₑ": {"along b": 7.5, "at 11° from the normal to the ab plane": 13, "at 11° from a": 35}, "electron_mass_within_layers_mₑ": 9.9, "electron_density_of_states_mass_mₑ": 8.1, "effective_density_of_conduction_states_at_300_K_per_cm3": 5.8e+20, "conduction_bottom_at": "zone-boundary point k = (0.5, 0, 0)", "distance_to_the_next_conduction_band_eV": 0.0, "hole_mass_mₑ": 18, "hole_masses_by_direction_mₑ": {"at 3° from the normal to the bc plane": 12, "along b": 16, "at 3° from c": 36}, "hole_mass_within_layers_mₑ": 23, "hole_density_of_states_mass_mₑ": 12, "effective_density_of_valence_states_at_300_K_per_cm3": 1e+21, "valence_top_at": "near k = (0.51, 0, −0.35)", "distance_to_the_next_valence_band_eV": 0.0}, "structure": {"cell": {"a": 11.187, "b": 9.909, "c": 7.814, "beta": 105.36}, "sites": [["Ca", "4e", 0.0983, 0.1569, 0.4848], ["C", "4e", 0.1086, 0.6273, 0.7833], ["C", "4e", 0.2268, 0.1098, 0.1432], ["C", "4e", 0.2469, 0.61, 0.8159], ["C", "4e", 0.2995, 0.5076, 0.7364], ["C", "4e", 0.3252, 0.7086, 0.9127], ["C", "4e", 0.426, 0.5139, 0.7503], ["C", "4e", 0.4509, 0.7023, 0.9248], ["O", "4e", 0.0532, 0.5688, 0.8836], ["O", "4e", 0.0611, 0.7038, 0.6579], ["O", "4e", 0.1395, 0.1547, 0.2022], ["O", "4e", 0.2569, 0.1636, 0.0148], ["O", "4e", 0.2666, 0.0584, 0.6957], ["N", "4e", 0.5008, 0.6083, 0.8419], ["H", "4e", 0.2695, 0.0878, 0.8162], ["H", "4e", 0.2879, 0.7102, 0.4758], ["H", "4e", 0.3481, 0.0832, 0.6768], ["H", "4e", 0.4688, 0.0625, 0.1864], ["H", "4e", 0.5152, 0.7246, 0.5026]], "relaxed_in": "r²SCAN+rVV10", "starting_structure": "a measured one from the Crystallography Open Database"}, "ground_state": {"method": "r²SCAN+rVV10", "program": "dft", "energy_above_hull_meV_per_atom": 181, "magnetic_order": "none"}, "notes_on_the_results": {"notes": ["HSE06 puts the valence top at zone-boundary point k = (0.5, 0, 0), so the holes' masses may differ from these."], "on_the_method": {"known_error": "We have no test on bands as narrow as its electrons' and holes', whose masses depend strongly on the functional, and whose real carriers often hop as small polarons."}}, "run_times": {"this_property": ["r²SCAN+rVV10 single point with band energies, 6 runs (76 atoms, 12 k-points): from 10 s (bands at 1 k-point) to 1.9 min (bands at 320 k-points) on 16 vCPUs (AMD EPYC), summing to 5.4 min.", "BoltzTraP2, band interpolation and Boltzmann transport (76 atoms, 18 bands, 215 irreducible k-points): 6 s on 4 vCPUs (Intel Xeon).", "Together these used 87 vCPU-minutes."]}}